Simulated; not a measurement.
{"formula": "Mn3P4", "space_group": "C2/m", "property": "electric field gradients and quadrupole couplings", "method": {"name": "r²SCAN", "program": "dft", "known_error": "In our tests on 74 crystals, none a known magnet or with a U, 83 quadrupole couplings lay typically 10% from the measured ones, but small ones can be far off, and in four salts with nearly degenerate d orbitals Fe's Mössbauer splittings were mostly 1.6 to 3 times too large."}, "notes": ["The gradients are for atoms at rest. Vzz is the tensor's principal value of largest size. A coupling is the size of eQVzz/h, for the isotope's tabulated quadrupole moment Q (Stone, IAEA, INDC(NDS)-0833, 2021). A site's number counts its element's sites in the structure's order.", "The gradients are those of the magnetic state, whose order, uneven filling of the orbitals or slight distortion can give a site a gradient or an asymmetry that the structure's symmetry forbids. Where it makes a site's atoms differ, the largest is given. An NQR line leaves out the hyperfine field of that order, which would split it.", "The remaining notes are on the crystal's structure and ground state.", "r²SCAN can give a metal moments that are too large, or that the real one lacks, and can choose the wrong order."], "caution": "Some of these results are doubtful; see the notes after them.", "values": {"sites": {"Mn1": {"Vzz_1e21_V_per_m2": 5.33, "asymmetry": 0.16, "Vzz_axis": "along b", "isotope": "55Mn", "quadrupole_coupling_size_MHz": 42.5, "highest_NQR_line_MHz": 12.7}, "Mn2": {"Vzz_1e21_V_per_m2": -3.21, "asymmetry": 0.32, "Vzz_axis": "at 49° to its shortest bond (to P)", "isotope": "55Mn", "quadrupole_coupling_size_MHz": 25.6, "highest_NQR_line_MHz": 7.54}, "P1": {"Vzz_1e21_V_per_m2": 3.64, "asymmetry": 0.45}, "P2": {"Vzz_1e21_V_per_m2": 2.77, "asymmetry": 0.97}}}, "structure": {"cell": {"a": 11.209, "b": 3.265, "c": 5.852, "beta": 117.17}, "sites": [["Mn", "2a", 0, 0, 0], ["Mn", "4i", 0.2603, 0, 0.3063], ["P", "4i", 0.0895, 0, 0.4485], ["P", "4i", 0.3558, 0, 0.0202]], "relaxed_in": "r²SCAN", "starting_structure": "a guess, made by putting other elements into another crystal's structure, and relaxing or resizing it with learned potentials"}, "ground_state": {"method": "r²SCAN", "program": "dft", "energy_above_hull_meV_per_atom": 68, "magnetic_order": "antiferromagnetic"}, "notes_on_the_results": {"notes": ["By Löwdin's projections, Mn1's d orbitals hold 5.89 electrons, and dxy + dx²−y² − (dxz + dyz)/2 − dz² is +0.19, with z along the axis of Vzz; Mn2's d orbitals hold 5.82 electrons, and dxy + dx²−y² − (dxz + dyz)/2 − dz² is −0.09, with z along the axis of Vzz. These counts move charge from anions to cations, so they compare only between sites with like neighbours, and to about 0.03 electron. A positive imbalance makes Vzz more positive, but uneven p orbitals, which aren't counted, often outweigh it.", "At P1 and P2, a coarser mesh of k-points may change the gradient by up to a quarter, or by 0.04 × 10²¹ V/m² where it is small.", "Where the asymmetry is near 1, Vzz's sign and axis say little."]}, "run_times": {"this_property": ["r²SCAN single point with electric field gradients, 2 runs (14 atoms, spin-polarised): 43 s (504 k-points) and 80 s (1,040 k-points) on 16 vCPUs (AMD EPYC).", "r²SCAN single point (14 atoms, 504 k-points, spin-polarised): 53 s on 16 vCPUs (AMD EPYC).", "Together these used 47 vCPU-minutes."]}}